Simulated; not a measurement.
{"material": "amorphous SiO₂/largely crystalline HfO₂ with an oxide layer of Ta, at 10.9×10¹⁴ cations/cm²", "family": "thinner and thicker dipole layers between amorphous silica and largely crystalline hafnia", "design": {"dopant": "Ta", "codopant": null, "share": 50, "cations": 12}, "added_cations_1e14_per_cm2": {"Ta": 10.88}, "method": "Learned potentials made this structure. NEP89 quenched the two films, and PET-MAD relaxed them, and then, with every mass set to 25 u, melted the middle of the stack at 5000 K, held it at 3200 K for 4.5 ps, cooled it to 1400 K in 9 ps and then to 100 K, and relaxed it. r²SCAN at 500 eV (PAW, Γ point, dipole correction) then relaxed it for up to 12 steps, towards 0.12 eV/Å. Atoms tagged 0 stayed where the potentials put them, and those tagged 2 moved as one body. The undoped stacks' and crystalline oxides' values were calculated beforehand in the DFT code, with the same PAW files. A threshold shift is the vacuum step of a blank, which is the same stack with a layer of HfO₂, less this stack's. The blank's layer has as many cations as this one. What HSE06 adds to the blank is taken from a blank with eight. No cell was tested for whether bonds still join the silica to the hafnia.", "check_against_measurements": "At this dose the method failed its check. With La, Al and Y, mean shifts from the blank were 0.37 V off, where predicting no shift gives 0.29, though the three came out in the measured order. From the stack with no layer, which wasn't the check's zero, they were 0.20 V off. The measured values were interpolated or scaled from other doses, and the other elements and quantities are unchecked at this one. Measured with Ta alone, in other stacks: about +0.1 V from a cap of unknown dose (Sato et al., VLSI Symposium 2008).", "limits": "There is no silicon channel, gate metal or fixed charge, and the layer was put at the interface by hand. The potentials have no explicit long-range electrostatics. PET-MAD's energies favour large dipoles more than r²SCAN's do, so it probably exaggerates differences between layers. The slab's free faces can set its gap. The melt's height is fixed by an assumed volume for each oxide, which the added thickness mostly repeats.", "note": "This is one small glass. Its step scatters from glass to glass by 0.6 to 1.2 V, depending on the layer, so only the mean of many is a prediction. A state's shares are as the DFT code divides it among the atoms, and another division would give other shares.", "zero_of_the_shifts": "The blank only adds HfO₂ to HfO₂, which should shift nothing, yet its vacuum step lies 0.41 ± 0.05 V from that of the stack with no layer, for an unknown cause. So the zero of these shifts is unsure by about that much, and those from the blank were mostly more negative than the measured ones. This layer's mean shift is negative from the blank and positive from the stack with no layer, so the calculation doesn't show which way it moves a threshold.", "threshold_shift_of_all_cells_V": {"mean": -0.365, "standard_error": 0.061, "cells": 128, "mean_from_the_stack_with_no_layer": 0.045}, "r2SCAN": {"vacuum_step_hafnia_less_silica_eV": -1.0, "slab_gap_eV": 3.734, "highest_filled_state_shares": {"O": 0.95, "Si": 0.0, "Hf": 0.05, "Ta": 0.0}, "lowest_empty_state_shares": {"O": 0.34, "Si": 0.0, "Hf": 0.03, "Ta": 0.63}, "threshold_shift_V": -0.085, "largest_force_left_eV_per_angstrom": 0.102, "dopants": {"Ta": {"effective_coordination_number": 5.06, "oxygen_bond_angstrom": 1.939, "share_of_its_oxygens_on_Si": 0.15, "share_of_its_oxygens_on_Hf": 0.38}}, "Si_O_Si_bridges": 45, "oxygens_on_one_Si": 6, "O_O_bonds": 0}, "structure_from_the_learned_potentials": {"cell_angstrom": [10.5, 10.5, 31.0], "elements": "O O O Si O O Si O O Si Si Si O O Si Si O Si O Si O Si Si Si O O Si O Si O O O Si Si O O Si O O Si O O Si O O O O O O O O O O Si O Si Si O O Si O O O O O O O O Si O O O O O O O Hf Hf Hf Hf Hf Hf O Hf O Hf O O O O Hf O Hf O O O Hf O O Hf O O O O O O Hf Hf O O O O Hf Hf O O O O O O O O O O Hf O O O O O Hf Hf Hf Hf O Hf O Hf O O O O O Hf O O O O Ta O O O O Ta Ta Ta O O O O O O Ta O Ta O O O O O O O O O O O O Ta O Ta O O Ta Ta Ta Ta", "tags": "100100001000001110111101111100100010100001000010111100110001100001110101211222212111111212221122221122111111212121212111212221212211222212121221111111111111111111111111111111111111111111", "positions_angstrom": [[9.094, 0.718, 13.005], [1.394, 6.51, 7.259], [8.62, 4.161, 5.001], [0.413, 6.875, 10.984], [8.257, 10.079, 8.541], [5.277, 7.773, 5.473], [3.845, 8.242, 6.041], [9.301, 0.424, 6.44], [5.111, 8.418, 9.889], [4.896, 7.31, 8.752], [1.675, 0.043, 8.627], [8.517, 4.153, 8.129], [9.757, 8.275, 7.173], [2.667, 0.768, 7.59], [7.568, 0.593, 9.646], [6.951, 3.694, 12.608], [5.615, 2.901, 12.088], [6.628, 7.547, 6.327], [4.226, 6.05, 9.561], [1.689, 1.072, 11.594], [4.2, 2.289, 9.841], [6.306, 8.588, 10.976], [4.367, 3.67, 6.044], [1.241, 9.041, 13.244], [8.382, 3.025, 12.239], [9.591, 6.05, 11.466], [8.078, 5.902, 10.86], [0.692, 8.039, 12.082], [2.022, 5.938, 5.876], [6.277, 7.185, 7.894], [6.839, 10.095, 10.712], [3.202, 4.806, 5.91], [3.911, 0.792, 6.579], [8.727, 9.536, 7.091], [6.636, 1.913, 9.251], [3.847, 7.892, 7.645], [9.346, 1.796, 11.809], [3.892, 2.138, 5.621], [4.679, 3.568, 7.633], [0.535, 7.675, 7.979], [0.061, 2.708, 6.17], [7.061, 5.153, 11.895], [7.195, 4.681, 5.672], [7.486, 8.92, 6.259], [1.434, 8.998, 8.223], [0.747, 5.16, 5.159], [8.831, 1.164, 10.449], [3.81, 9.864, 5.798], [0.018, 7.282, 9.461], [6.861, 3.852, 14.246], [1.159, 0.041, 12.699], [3.077, 1.772, 12.08], [7.202, 4.192, 7.21], [10.064, 4.243, 5.821], [7.409, 7.39, 10.686], [3.388, 5.748, 10.951], [5.148, 2.332, 8.562], [7.341, 6.294, 5.61], [0.371, 0.977, 8.426], [4.146, 2.771, 11.386], [2.008, 0.263, 10.202], [2.702, 7.331, 5.287], [9.688, 4.899, 7.272], [8.979, 2.593, 8.246], [5.714, 4.137, 5.194], [1.814, 6.081, 10.818], [3.454, 4.206, 11.324], [8.213, 4.965, 9.506], [9.943, 1.676, 7.294], [4.018, 6.48, 12.253], [5.21, 1.019, 7.575], [0.426, 2.134, 11.568], [10.012, 0.766, 25.999], [4.617, 2.317, 17.653], [9.979, 1.67, 21.928], [1.263, 3.159, 23.983], [3.016, 4.576, 24.464], [1.263, 1.914, 25.571], [8.269, 7.158, 25.574], [9.999, 5.473, 20.607], [6.515, 4.577, 24.463], [8.319, 2.828, 21.83], [4.997, 3.959, 20.108], [8.295, 8.061, 21.902], [3.172, 6.814, 14.979], [10.042, 0.1, 20.495], [3.006, 7.033, 22.132], [8.274, 8.408, 23.991], [6.43, 0.13, 18.579], [1.265, 5.687, 24.183], [10.016, 9.822, 24.477], [1.266, 8.408, 23.99], [1.202, 2.832, 21.881], [10.059, 9.51, 22.295], [10.019, 8.455, 25.953], [3.014, 8.456, 25.947], [8.264, 1.911, 25.569], [3.012, 3.209, 25.939], [3.218, 0.117, 18.723], [6.607, 5.499, 20.735], [10.013, 3.207, 25.944], [4.764, 0.438, 24.18], [8.274, 9.428, 20.474], [8.239, 4.171, 20.407], [6.555, 6.945, 22.205], [10.019, 6.959, 22.128], [4.811, 8.008, 21.903], [2.899, 5.552, 20.63], [4.766, 5.691, 24.176], [1.336, 1.392, 20.306], [6.512, 3.208, 25.935], [4.672, 1.19, 20.578], [3.012, 9.825, 24.473], [6.588, 0.222, 20.614], [3.019, 6.014, 25.992], [6.441, 4.271, 22.333], [8.266, 0.434, 24.184], [9.996, 4.235, 22.33], [4.888, 9.177, 20.192], [1.352, 9.452, 20.413], [3.014, 0.768, 25.995], [8.251, 6.657, 20.344], [1.262, 0.436, 24.186], [4.762, 3.164, 23.98], [6.514, 9.825, 24.472], [6.607, 1.762, 22.0], [6.516, 6.014, 25.991], [6.436, 9.497, 22.317], [8.27, 3.159, 23.982], [8.267, 5.687, 24.18], [8.35, 0.793, 17.789], [4.776, 2.82, 21.869], [4.763, 1.914, 25.565], [4.767, 7.16, 25.57], [10.015, 6.012, 25.996], [10.016, 4.574, 24.468], [3.157, 4.274, 22.256], [1.266, 7.159, 25.575], [1.271, 4.175, 20.471], [6.517, 8.456, 25.944], [3.116, 9.589, 22.244], [4.765, 8.413, 23.988], [6.512, 0.768, 25.993], [1.239, 8.074, 21.879], [9.272, 4.135, 15.986], [9.921, 10.107, 18.33], [4.506, 10.2, 16.685], [5.651, 8.525, 12.449], [0.183, 9.103, 16.573], [7.326, 6.1, 15.741], [4.32, 5.02, 16.478], [0.451, 8.859, 14.638], [9.561, 2.373, 17.85], [0.166, 3.822, 17.368], [2.761, 6.288, 16.719], [4.883, 9.093, 18.247], [2.946, 1.74, 22.142], [3.843, 1.651, 15.419], [1.786, 2.639, 17.512], [7.976, 8.728, 14.243], [7.077, 2.268, 16.513], [3.724, 7.73, 17.82], [8.142, 0.027, 14.461], [10.17, 5.048, 18.586], [4.733, 4.116, 18.087], [9.012, 8.164, 16.617], [1.239, 6.683, 20.343], [7.043, 10.149, 16.225], [1.556, 0.031, 16.454], [1.28, 7.715, 17.041], [1.402, 5.041, 16.397], [6.37, 8.031, 17.726], [3.146, 5.19, 18.601], [8.309, 1.344, 19.978], [4.816, 6.487, 20.439], [6.574, 4.53, 17.805], [2.879, 8.92, 13.421], [2.846, 1.163, 17.076], [5.513, 8.034, 15.045], [4.295, 7.749, 13.627], [9.369, 0.342, 15.858], [6.406, 0.941, 14.195], [5.612, 1.115, 15.903], [7.205, 7.964, 16.001], [2.891, 0.321, 20.705], [7.45, 4.24, 16.019]]}, "structure_after_r2SCAN": {"cell_angstrom": [10.5, 10.5, 31.0], "elements": "O O O Si O O Si O O Si Si Si O O Si Si O Si O Si O Si Si Si O O Si O Si O O O Si Si O O Si O O Si O O Si O O O O O O O O O O Si O Si Si O O Si O O O O O O O O Si O O O O O O O Hf Hf Hf Hf Hf Hf O Hf O Hf O O O O Hf O Hf O O O Hf O O Hf O O O O O O Hf Hf O O O O Hf Hf O O O O O O O O O O Hf O O O O O Hf Hf Hf Hf O Hf O Hf O O O O O Hf O O O O Ta O O O O Ta Ta Ta O O O O O O Ta O Ta O O O O O O O O O O O O Ta O Ta O O Ta Ta Ta Ta", "tags": "100100001000001110111101111100100010100001000010111100110001100001110101211222212111111212221122221122111111212121212111212221212211222212121221111111111111111111111111111111111111111111", "positions_angstrom": [[9.285, 0.505, 12.853], [1.394, 6.51, 7.259], [8.62, 4.161, 5.001], [0.491, 6.782, 10.928], [8.257, 10.079, 8.541], [5.277, 7.773, 5.473], [3.845, 8.242, 6.041], [9.301, 0.424, 6.44], [5.134, 8.382, 9.91], [4.896, 7.31, 8.752], [1.675, 0.043, 8.627], [8.517, 4.153, 8.129], [9.757, 8.275, 7.173], [2.667, 0.768, 7.59], [7.58, 0.601, 9.633], [7.072, 3.562, 12.581], [5.733, 2.802, 12.029], [6.628, 7.547, 6.327], [4.238, 5.993, 9.466], [1.803, 0.996, 11.603], [4.203, 2.254, 9.833], [6.368, 8.565, 10.954], [4.367, 3.67, 6.044], [1.444, 8.901, 13.165], [8.518, 2.917, 12.244], [9.654, 6.024, 11.473], [8.135, 5.864, 10.885], [0.929, 7.972, 11.932], [2.022, 5.938, 5.876], [6.277, 7.185, 7.894], [6.878, 10.076, 10.686], [3.202, 4.806, 5.91], [3.911, 0.792, 6.579], [8.727, 9.536, 7.091], [6.643, 1.918, 9.244], [3.847, 7.892, 7.645], [9.455, 1.692, 11.76], [3.892, 2.138, 5.621], [4.679, 3.568, 7.633], [0.535, 7.675, 7.979], [0.061, 2.708, 6.17], [7.174, 5.06, 11.942], [7.195, 4.681, 5.672], [7.486, 8.92, 6.259], [1.434, 8.998, 8.223], [0.747, 5.16, 5.159], [8.872, 1.165, 10.388], [3.81, 9.864, 5.798], [0.033, 7.234, 9.442], [6.973, 3.582, 14.218], [1.356, -0.068, 12.712], [3.181, 1.707, 12.094], [7.202, 4.192, 7.21], [10.064, 4.243, 5.821], [7.446, 7.338, 10.689], [3.419, 5.655, 10.848], [5.148, 2.332, 8.562], [7.341, 6.294, 5.61], [0.371, 0.977, 8.426], [4.235, 2.705, 11.387], [2.068, 0.221, 10.188], [2.702, 7.331, 5.287], [9.688, 4.899, 7.272], [8.979, 2.593, 8.246], [5.714, 4.137, 5.194], [1.829, 5.893, 10.709], [3.584, 4.157, 11.349], [8.234, 4.944, 9.52], [9.943, 1.676, 7.294], [4.08, 6.502, 12.05], [5.21, 1.019, 7.575], [0.534, 2.037, 11.555], [10.41, 0.11, 25.73], [4.942, 1.908, 17.376], [10.372, 1.07, 21.683], [1.661, 2.503, 23.714], [3.414, 3.92, 24.195], [1.661, 1.258, 25.302], [8.667, 6.502, 25.305], [10.398, 4.903, 20.359], [6.913, 3.921, 24.194], [8.706, 2.237, 21.552], [5.21, 3.434, 19.862], [8.682, 7.466, 21.617], [3.4, 6.458, 14.775], [10.448, -0.466, 20.266], [3.413, 6.416, 21.876], [8.672, 7.752, 23.722], [6.752, -0.314, 18.362], [1.663, 5.031, 23.914], [10.414, 9.166, 24.208], [1.665, 7.752, 23.722], [1.598, 2.247, 21.606], [10.458, 8.888, 22.026], [10.417, 7.799, 25.684], [3.412, 7.801, 25.678], [8.662, 1.255, 25.3], [3.411, 2.553, 25.67], [3.576, -0.336, 18.462], [7.002, 4.922, 20.422], [10.412, 2.551, 25.675], [5.162, -0.218, 23.911], [8.665, 8.875, 20.214], [8.642, 3.599, 20.138], [6.948, 6.331, 21.909], [10.406, 6.358, 21.863], [5.202, 7.406, 21.623], [3.303, 4.959, 20.399], [5.164, 5.035, 23.907], [1.736, 0.82, 20.06], [6.91, 2.552, 25.666], [5.066, 0.648, 20.336], [3.411, 9.169, 24.204], [6.97, -0.341, 20.39], [3.417, 5.358, 25.723], [6.821, 3.664, 22.021], [8.665, -0.221, 23.916], [10.396, 3.619, 22.057], [5.167, 8.668, 19.95], [1.745, 8.881, 20.148], [3.412, 0.112, 25.726], [8.642, 6.088, 20.06], [1.66, -0.22, 23.917], [5.16, 2.508, 23.711], [6.912, 9.17, 24.203], [6.996, 1.162, 21.773], [6.914, 5.358, 25.722], [6.816, 8.868, 22.034], [8.668, 2.503, 23.714], [8.665, 5.032, 23.911], [8.666, 0.402, 17.605], [5.159, 2.242, 21.61], [5.161, 1.258, 25.296], [5.166, 6.505, 25.301], [10.413, 5.356, 25.727], [10.414, 3.918, 24.199], [3.51, 3.648, 22.011], [1.664, 6.503, 25.306], [1.658, 3.595, 20.183], [6.915, 7.8, 25.675], [3.497, 8.97, 21.991], [5.164, 7.757, 23.719], [6.91, 0.112, 25.724], [1.64, 7.481, 21.607], [9.581, 3.681, 15.726], [10.286, 9.699, 18.112], [4.814, 9.799, 16.422], [5.77, 8.513, 12.443], [0.461, 8.697, 16.424], [7.723, 5.722, 15.636], [4.651, 4.629, 16.234], [0.578, 8.562, 14.472], [9.858, 1.99, 17.678], [0.49, 3.385, 17.104], [3.033, 5.869, 16.497], [5.165, 8.681, 17.998], [3.332, 1.122, 21.91], [4.13, 1.226, 15.168], [2.098, 2.195, 17.246], [8.23, 8.365, 14.031], [7.399, 1.898, 16.384], [4.013, 7.319, 17.561], [8.428, -0.332, 14.291], [10.53, 4.63, 18.308], [5.02, 3.713, 17.834], [9.275, 7.823, 16.463], [1.644, 6.104, 20.098], [7.308, 9.78, 15.995], [1.867, -0.411, 16.21], [1.549, 7.274, 16.826], [1.711, 4.605, 16.114], [6.664, 7.634, 17.498], [3.43, 4.755, 18.329], [8.676, 0.811, 19.769], [5.212, 5.945, 20.127], [6.881, 4.175, 17.712], [3.048, 8.784, 13.485], [3.159, 0.716, 16.806], [5.786, 7.571, 14.881], [4.457, 7.58, 13.532], [9.641, 0.001, 15.7], [6.728, 0.648, 14.016], [5.92, 0.765, 15.716], [7.5, 7.578, 15.779], [3.297, -0.256, 20.472], [7.768, 3.866, 15.918]]}, "run_times": ["melt and quench of 2 cells with the learned potential PET-MAD, 64 runs (186 atoms): 2,757 to 5,511 s each on 4 vCPUs (AMD EPYC, Intel Xeon).", "r²SCAN relaxation, 128 runs (186 atoms): 140 to 1,916 s each on 16 vCPUs (AMD EPYC, Intel Xeon).", "HSE06 single point, 4 runs (186 atoms): 699 to 1,373 s each on 16 vCPUs (AMD EPYC, Intel Xeon)."]}